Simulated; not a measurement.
{"formula": "RbPbPO4", "space_group": "P2_1/m", "property": "spin–orbit splittings at the band edges", "method": {"name": "r²SCAN with spin–orbit coupling", "program": "dft", "known_error": "In our tests on 11 semiconductors with no atom heavier than tellurium, r²SCAN's split-off energies were typically 5% under the measured ones (in Carrier and Wei, arXiv:cond-mat/0403409), while its gaps are usually too narrow, and its spin splittings have had only one test against measurement (Sakano et al., arXiv:1205.3005)."}, "notes": ["The bands, and so the gap, were made self-consistent with spin–orbit coupling, with no atom moved.", "The crystal has an inversion, which with time reversal keeps every level twofold, so no band's spins are split.", "Coordinates of k are in the reciprocal axes of the conventional cell.", "The remaining notes are on the crystal's structure and ground state.", "The gap in r²SCAN is typically 20 to 30% too narrow, by our tests.", "With spin–orbit coupling a gap in r²SCAN is usually too narrow, so it needn't be nearer the real one than the gap without."], "caution": "The crystal's structure or ground state is in some doubt; see the notes after the results.", "structure": {"cell": {"a": 6.166, "b": 5.721, "c": 7.797, "beta": 111.84}, "sites": [["Rb", "2e", 0.1927, 0.25, 0.4584], ["Pb", "2e", 0.2898, 0.25, 1.0049], ["P", "2e", 0.7602, 0.25, 0.8023], ["O", "2e", 0.9161, 0.25, 0.0137], ["O", "2e", 0.9202, 0.25, 0.6918], ["O", "4f", 0.3978, 0.5302, 0.2409]], "relaxed_in": "r²SCAN", "starting_structure": "a calculated one from the Alexandria database"}, "values": {"r²SCAN_gap_without_the_coupling_eV": 4.08, "r²SCAN_gap_with_the_coupling_eV": 3.82, "valence_top_at": "near k = (0.5, 0.33, 0)", "conduction_bottom_at": "near k = (0.5, 0.33, −0.5)", "valence_spin_splitting_meV": 0, "valence_spin_splitting_coefficient_α_eV_Å": 0, "conduction_spin_splitting_meV": 0, "conduction_spin_splitting_coefficient_α_eV_Å": 0}, "ground_state": {"method": "r²SCAN", "program": "dft", "energy_above_hull_meV_per_atom": 19, "magnetic_order": "none"}, "notes_on_the_results": {"notes": ["Without the coupling, neither edge is a threefold level that lies clear of the other bands, so no split-off energy is given.", "The remaining notes are on the crystal's structure and ground state.", "The crystal lies 19 meV per atom above another structure of this formula, one built by analogy with a form of RbBaPO₄, in space group Pnma."]}, "run_times": {"this_property": ["r²SCAN+SOC single point with band energies (14 atoms, 36 k-points, with a search for the band edges over many further k-points): 16 s on 16 vCPUs (AMD EPYC)."]}}